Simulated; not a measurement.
{"formula": "CoCr2O4", "space_group": "Fd-3m", "property": "orbital make-up of the electronic states", "method": {"name": "r²SCAN+U (U = 2.3 eV on Co and 1 eV on Cr), with Löwdin's projections of the states", "program": "our DFT code", "known_error": "In our tests on eleven compounds of Cr to Ni, VASP's U, which acts on other orbitals than our DFT code's, gave the d states 1 to 9 points more of the valence edge, in one made the lowest empty state another band's, and moved the d states' centre up by up to 0.4 eV and the anion's p down by up to 0.6 in the five where those were compared, while another choice of orbitals often changes a share by 10 to 60% of itself."}, "notes": ["Our DFT code projects the states on free atoms' orbitals, made orthogonal by Löwdin's method, and our own script averages over energy, so counts and shares are approximate.", "A shell's centre is the mean energy of the middle 80% of its filled states, over all its element's atoms, and its marks are the means around their 10% and 90% points. Its count includes its share of the bonds, so a formally empty shell has one too.", "What a shell has below the lowest energy that is counted, as in the 2s bands of N, O and F, is left out, so its count can be short.", "Energies are from the valence-band top, and states are counted down to −12 eV. A shell may have gaps between its marks, so its centre is a mean and needn't be a level. Weight in a distant band can pull a mark far out, and the centre too.", "The U lowers the filled states of the shell that it acts on and raises the empty ones, so these figures depend on its size.", "The shares of the highest filled and the lowest empty state are means over any states that are degenerate with them. Those within 0.3 eV can differ, since a flatter band nearby can outweigh that state.", "The rest of the states lies in shells that aren't named, such as most elements' outer s, or in no orbital, as between the atoms. Most metals' empty p shells aren't projected on, so their neighbours' counts and shares take in part of that weight.", "The remaining notes are on the crystal's structure and ground state.", "In our tests on oxides, the gap in r²SCAN with a U missed measured ones by 0.5 eV on average, and was about as often too wide as too narrow.", "r²SCAN+U can choose the wrong magnetic order, or give one to a crystal that really has none."], "caution": "The crystal's structure or ground state is in some doubt; see the notes after the results.", "structure": {"origin_choice": 2, "cell": {"a": 8.351}, "sites": [["Co", "8a", 0.125, 0.125, 0.125], ["Cr", "16d", 0.5, 0.5, 0.5], ["O", "32e", 0.2619, 0.2619, 0.2619]], "relaxed_in": "r²SCAN+U (U = 2.3 eV on Co and 1 eV on Cr)", "starting_structure": "a measured one from the Crystallography Open Database"}, "values": {"filled_shells": {"Co 3d": {"electrons_per_atom": 7.2, "centre_eV": -2.83, "lower_mark_eV": -5.5, "upper_mark_eV": -0.8}, "Cr 3d": {"electrons_per_atom": 4.1, "centre_eV": -2.2, "lower_mark_eV": -5.6, "upper_mark_eV": -0.2}, "O 2p": {"electrons_per_atom": 5.1, "centre_eV": -3.85, "lower_mark_eV": -5.8, "upper_mark_eV": -1.4}}, "shares_within_0.3_eV_of_the_valence_band_top_percent": {"Cr 3d": 52, "O 2p": 30, "Co 3d": 13, "the rest": 4}, "shares_within_0.3_eV_of_the_conduction_band_bottom_percent": {"Cr 3d": 47, "Co 3d": 29, "O 2p": 7, "the rest": 16}, "shares_of_the_highest_filled_state_percent": {"Cr 3d": 45, "O 2p": 32, "Co 3d": 19, "the rest": 4}, "shares_of_the_lowest_empty_state_percent": {"Cr 3d": 54, "Co 3d": 23, "O 2p": 5, "the rest": 19}, "other_spins_edge_below_the_valence_band_top_eV": 0.85, "other_spins_edge_above_the_conduction_band_bottom_eV": 0.32, "top_and_bottom_have_opposite_spins": false}, "ground_state": {"method": "r²SCAN+U", "program": "our DFT code", "energy_above_hull_meV_per_atom": 0, "magnetic_order": "ferrimagnetic"}, "notes_on_the_results": {"notes": ["The remaining notes are on the crystal's structure and ground state.", "The electrons with a U may settle in several states, and this is the lowest that a search found in this cell."]}, "run_times": {"this_property": ["Our DFT code, r²SCAN+U single point with density of states (14 atoms, 5×5×5 k-mesh, 12×12×12 k-mesh for the density of states, spin-polarised): 19 s on 16 vCPUs (AMD EPYC)."]}}